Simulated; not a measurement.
{"formula": "Ti5VFe4", "space_group": "P4/mmm", "property": "Bader charges", "method": {"name": "r²SCAN, with Bader's analysis of the density", "program": "our DFT code", "known_error": "In our tests on over 100 crystals, our DFT code's and VASP's mean charges of an element differed by 0.01 e in the median, and by about 0.3 e at most, in perchlorates, where our DFT code's match a calculation with all the electrons."}, "notes": ["Sites are numbered by element in the order of the structure's list, and are given only where an element's atoms differ by 0.05 e or more.", "A Bader charge is not an oxidation state: in a salt it's usually smaller, and in an alloy it also counts how the atoms share the space.", "Our own script averages the atoms' charges, and gives any maximum of the density on a bond between two like atoms of a non-metal or metalloid to those atoms.", "Electrons between the atoms, as in an electride, count as an atom's unless the density has a maximum there.", "The remaining notes are on the crystal's structure and ground state.", "r²SCAN puts the magnetic metals Cr, Fe and Co too low in energy beside many of their compounds, so one that has been made can seem unstable, most of all where that element is among its competing phases.", "r²SCAN can give a metal moments that are too large, or that the real one lacks, and can choose the wrong order."], "structure": {"cell": {"a": 2.965, "c": 15.108}, "sites": [["Ti", "1a", 0, 0, 0], ["Ti", "2g", 0, 0, 0.1937], ["Ti", "2g", 0, 0, 0.3873], ["V", "1d", 0.5, 0.5, 0.5], ["Fe", "2h", 0.5, 0.5, 0.0969], ["Fe", "2h", 0.5, 0.5, 0.2909]], "relaxed_in": "r²SCAN", "starting_structure": "a calculated one from the Alexandria database"}, "values": {"mean_charges_e": {"Ti": 1.21, "V": -0.54, "Fe": -1.37}, "charges_of_unlike_sites_e": {"Ti1": 1.31, "Ti2": 1.31, "Ti3": 1.05, "Fe1": -1.32, "Fe2": -1.43}, "mean_basin_volumes_Å3": {"Ti": 10.0, "V": 16.7, "Fe": 16.6}}, "ground_state": {"method": "r²SCAN", "program": "our DFT code", "energy_above_hull_meV_per_atom": 9, "magnetic_order": "antiferromagnetic"}, "run_times": {"this_property": ["Our DFT code, r²SCAN single point with Bader charges (20 atoms, 324 k-points, spin-polarised): 59 s on 16 vCPUs (AMD EPYC)."]}}